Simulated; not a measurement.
{"formula": "Fe3(HPO4)4·4H2O", "space_group": "P2_1/c", "property": "altermagnetism and spin splitting", "method": {"name": "r²SCAN+U (U = 2.5 eV on Fe)", "program": "dft", "known_error": "Its classing of a given order agreed with a second analysis for all 137 antiferromagnets in our tests, so it is as sure as the calculated order and structure."}, "notes": ["The remaining notes are on the crystal's structure and ground state.", "In our tests on oxides, the gap in r²SCAN with a U missed measured ones by 0.5 eV on average, and was about as often too wide as too narrow.", "r²SCAN+U can choose the wrong magnetic order, or give one to a crystal that really has none."], "structure": {"cell": {"a": 5.122, "b": 16.539, "c": 9.946, "beta": 119.31}, "sites": [["Fe", "2a", 0, 0, 0], ["Fe", "4e", 0.108, 0.1989, 0.381], ["H", "4e", -0.0131, 0.6161, 0.6712], ["H", "4e", 0.3131, 0.4656, 0.0285], ["H", "4e", 0.13, 0.0482, 0.76], ["H", "4e", 0.4203, 0.5835, 0.4384], ["H", "4e", 0.3198, 0.2042, 0.6915], ["H", "4e", 0.4252, 0.7081, 0.8504], ["P", "4e", 0.2647, 0.6923, 0.5044], ["P", "4e", 0.4656, 0.5745, 0.1841], ["O", "4e", -0.0088, 0.5583, 0.6917], ["O", "4e", 0.0672, 0.7002, 0.5779], ["O", "4e", 0.1273, 0.73, 0.3438], ["O", "4e", 0.212, 0.6356, 0.1236], ["O", "4e", 0.2926, 0.5971, 0.4881], ["O", "4e", 0.3089, 0.0957, 0.3694], ["O", "4e", 0.328, 0.0118, 0.6231], ["O", "4e", 0.375, 0.1857, 0.6154], ["O", "4e", 0.3851, 0.066, 0.1401], ["O", "4e", 0.4223, 0.2256, 0.8909]], "relaxed_in": "r²SCAN+U (U = 2.5 eV on Fe)", "starting_structure": "a measured one from the Crystallography Open Database"}, "values": {"is_altermagnet": false, "largest_spin_moment_within_a_sphere_μB": 4.03, "best_other_order_less_best_altermagnet_meV_per_magnetic_atom": -2.0}, "ground_state": {"method": "r²SCAN+U", "program": "dft", "energy_above_hull_meV_per_atom": 5, "magnetic_order": "antiferromagnetic"}, "notes_on_the_results": {"notes": ["In the calculated order, spins are parallel out to 4.84 Å, and opposed in all of the Fe1–Fe1 pairs at 5.12 Å and in all of the Fe2–Fe2 pairs at 5.12 Å. An element's sites are numbered as they come in the structure. The real crystal's pattern can be another.", "It isn't an altermagnet, since a translation takes one spin's atoms to the other's, which makes the two spins' bands the same at every k-point. Of the orders that were searched, the best altermagnet lies 2 meV per Fe higher. That compares the best order of each sort on the structure and k-points of the search's rougher runs, and so leaves out what each gains by relaxing."]}}